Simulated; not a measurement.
{"formula": "NH4CsF2", "space_group": "Pnma", "property": "point defect", "of": {"defect": "Cs vacancy"}, "method": {"name": "HSE06 supercell at one k-point, with the atoms held where r²SCAN left them after a search in PBEsol, and corrected for its size", "program": "VASP 6.6.1, with our DFT code for the band gap and the permittivities, and pydefect 0.10.1 for the correction"}, "notes": ["Charges from +1 to −1 were calculated, in a supercell of 128 atoms whose images lie 11.0 Å apart. There, at one mean-value k-point, away from Γ, VASP relaxed six defect structures with PBEsol, and then, with r²SCAN, the best at each charge that the defect held. A relaxation stops, often at its first step in the second functional, once it is predicted to gain under 4 meV more in the first or 8 meV in the second, and that gain is counted. One that runs out of steps may have up to 50 meV left. The size correction (after Kumagai and Oba) uses a static permittivity of 6.5 to 9.2 by axis.", "Only the nearest neighbours are listed, so longer bonds may be left out.", "The remaining notes are on the crystal's structure and ground state.", "The gap in r²SCAN is typically 20 to 30% too narrow, by our tests."], "caution": "Some of these results are doubtful; see the notes after them.", "structure": {"cell": {"a": 7.189, "b": 4.139, "c": 13.622}, "sites": [["Cs", "4c", 0.1084, 0.25, 0.1444], ["N", "4c", 0.3574, 0.25, 0.8934], ["H", "4c", 0.2658, 0.25, 0.8331], ["H", "4c", 0.4895, 0.25, 0.8639], ["H", "8d", 0.1698, 0.545, 0.4361], ["F", "4c", 0.1365, 0.25, 0.7398], ["F", "4c", 0.2593, 0.25, 0.4984]], "relaxed_in": "r²SCAN", "starting_structure": "a calculated one from the Materials Project"}, "values": {"host_band_gap_eV": 7.72, "stable_charges": null, "transition_levels": [{"charges": "0/-1", "above_valence_band_eV": null, "below_conduction_band_eV": null}]}, "ground_state": {"method": "r²SCAN", "program": "our DFT code", "energy_above_hull_meV_per_atom": 0, "magnetic_order": "none"}, "notes_on_the_results": {"notes": ["VASP then ran HSE06 on two of the defect's structures and on the perfect cell, with the atoms held. Those are the states that were stable in r²SCAN or might become so, and the hybrid hasn't tested any other charge. The valence-band top is the perfect cell's highest level, moved by r²SCAN's step from its k-point to the true top, and the gap of 7.7 eV is HSE06's by our DFT code.", "The study in r²SCAN has these doubts. A hole traps itself beside it by 2.43 eV, and in the perfect crystal by 2.64 eV, so the defect hardly binds it, and the energy and levels at a charge of 0 aren't counted. The hybrid ran only on its structures, so a level beside a charge of 0 isn't settled here either.", "As the Fermi level rises through the gap, the defect's charge seems to go from 0 to −1. (0/−1) isn't settled, and came out 0.88 eV above the valence-band top and 6.84 eV below the conduction-band bottom. No positive state was found to be stable in the gap (but no starting structure put a second hole into the first one's distortion).", "Counting from the valence-band top, the study from r²SCAN's energies, in the same gap, has (0/−1) at 2.43 eV. That study's energy at a charge of 0 isn't plain r²SCAN's, whose self-interaction tends to spread a carrier. The trapped hole's energy is taken from its orbital, as calculated in the same structure without that carrier. Not all of that study's levels are settled.", "At a charge of −1, its 7 nearest F (at first 3.02 to 3.18 Å away) move by 0.2 to 0.4 Å outwards, and its 10 nearest H (at first 3.36 to 3.56 Å away) move by under 0.05 Å on average. At a charge of 0, with one unpaired electron and 99% of the atoms' spin on two F, one F atom nearby moves 2.7 Å, and then has 1 F at 2.09 Å and 2 H at 2.14 to 2.53 Å.", "With self-interaction taken out, the study in r²SCAN traps a hole 2.43 eV from the valence-band top, at a charge of 0. Methods can differ by half an eV or more on such a carrier, even on one structure.", "HSE06 often makes so wide a gap too narrow, by a few tenths of an eV or, in the widest, by over 2 eV, so levels may lie further from one edge or both than is given, and one just inside the true gap may be missed."], "on_the_method": {"known_error": "This sort of defect wasn't checked systematically, but donors' levels deeper than 0.1 eV were 0.3 eV from measured ones on average, and anion vacancies' 0.5 eV."}}, "run_times": {"this_property": ["Our DFT code, r²SCAN single point (32 atoms, 24 k-points): 13 s on 4 vCPUs (AMD EPYC).", "Our DFT code, r²SCAN single point (32 atoms, 96 k-points): 8 s on 16 vCPUs (AMD EPYC).", "Our DFT code, HSE06 single point with band energies (32 atoms, 18 k-points, bands at 1 k-point): 39 s on 16 vCPUs (AMD EPYC).", "Our DFT code, r²SCAN single point with band energies (32 atoms, 48 k-points, bands at 4 k-points): 22 s on 4 vCPUs (AMD EPYC).", "Our DFT code, r²SCAN DFPT Γ-point phonons, permittivity and Born charges with their ground state (32 atoms, 24 k-points, further k-points of its own for the field's response): 57 s on 16 vCPUs (AMD EPYC).", "pydefect, finite-size charge corrections, 16 runs: 2 to 5 s each on 4 vCPUs (AMD EPYC), summing to 44 s.", "Its runs, timed or not, include those on the perfect crystal, and the semilocal search for the defect's structures."]}}